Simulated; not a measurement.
{"formula": "ScTi4Zn5", "space_group": "P4/mmm", "property": "relaxed structure and formation energy", "method": {"name": "r²SCAN", "program": "dft", "known_error": "On alloys and other crystals with few anions or none in our tests, it missed measured formation enthalpies by 0.05 eV per atom and volumes by 1.5% on average. Its competing phases and elements may have used any of our builds. Put on one zero, their energies agreed within 0.13 meV per atom in nine of ten, but about one magnetic run in fifty ended in another state."}, "notes": ["A learned potential took the relaxation's first steps, and DFT finished it. No distortion of lower symmetry was looked for, except any that an order of spins or orbitals brings, so the crystal may be unstable against one.", "The hull is built from a list of measured and predicted phases of these elements, in the same method. Most of those were relaxed by a learned potential and then loosely by DFT, which in a few left the potential's cell as it was.", "In our tests the cohesive energies of 22 transition metals missed by 0.4 eV per atom on average, and a compound carries its elements' errors in proportion.", "The states at the Fermi level are averaged over about 0.1 eV.", "A label such as Ti1 counts that element's sites, in the structure's order.", "The formation energy is relative to hcp Sc (ferromagnetic in r²SCAN, unlike the real metal; the moments lower that metal by about 40 meV per Sc atom), ω-Ti (lower in r²SCAN than its usual form) and hcp Zn.", "Our list of phases has no other structure of this formula, so none was compared.", "r²SCAN can give a metal moments that are too large, or that the real one lacks, and can choose the wrong order."], "caution": "Some of these results are doubtful; see the notes after them.", "structure": {"cell": {"a": 3.198, "c": 15.615}, "sites": [["Sc", "1a", 0, 0, 0], ["Ti", "2g", 0, 0, 0.2086], ["Ti", "2g", 0, 0, 0.4022], ["Zn", "1d", 0.5, 0.5, 0.5], ["Zn", "2h", 0.5, 0.5, 0.1113], ["Zn", "2h", 0.5, 0.5, 0.3057]], "relaxed_in": "r²SCAN", "before_relaxation": {"source": "a calculated one from the Alexandria database", "space_group": "P4/mmm", "cell": {"a": 3.192, "c": 15.85}, "sites": [["Sc", "1a", 0, 0, 0], ["Ti", "2g", 0, 0, 0.2086], ["Ti", "2g", 0, 0, 0.4028], ["Zn", "1d", 0.5, 0.5, 0.5], ["Zn", "2h", 0.5, 0.5, 0.1121], ["Zn", "2h", 0.5, 0.5, 0.3059]]}}, "values": {"formation_energy_eV_per_atom": -0.258, "energy_above_hull_meV_per_atom": 34, "cohesive_energy_eV_per_atom": 3.27, "band_gap_eV": 0.0, "states_at_fermi_level_per_eV_per_atom": 0.36, "unenhanced_sommerfeld_coefficient_mJ_per_K2_per_mol_of_atoms": 0.86, "density_g_per_cm3": 5.86, "volume_Å3_per_atom": 15.97, "magnetic_order": "antiferromagnetic", "kind_of_order_is_decided_in_this_method": true, "net_moment_μB_per_formula_unit": 0.0, "dimensions_of_bonding": 3, "is_polar": false, "nearest_neighbours_Å": {"Ti–Zn": 2.72, "Sc–Zn": 2.85}, "neighbours": {"Sc": "8 Zn at 2.85 Å, 4 Sc at 3.20 Å and 2 Ti at 3.26 Å", "Ti1": "8 Zn at 2.72 Å, 5 Ti (1 at 3.02 and 4 at 3.20 Å) and 1 Sc at 3.26 Å", "Ti2": "8 Zn (4 at 2.72 and 4 at 2.73 Å) and 6 Ti (1 at 3.02, 1 at 3.05 and 4 at 3.20 Å)", "Zn1": "8 Ti at 2.73 Å and 6 Zn (2 at 3.03 and 4 at 3.20 Å)", "Zn2": "4 Ti at 2.72 Å, 4 Sc at 2.85 Å and 5 Zn (1 at 3.04 and 4 at 3.20 Å)", "Zn3": "8 Ti at 2.72 Å and 6 Zn (1 at 3.03, 1 at 3.04 and 4 at 3.20 Å)"}, "lowest_mixture_of_other_formulas": [{"formula": "TiZn", "space_group": "P4/mmm", "share_of_atoms": 0.8, "formation_energy_eV_per_atom": -0.263, "structure_is_by_analogy": true}, {"formula": "ScZn", "space_group": "Pm-3m", "share_of_atoms": 0.2, "formation_energy_eV_per_atom": -0.407, "structure_is_from": "the Materials Project"}], "energy_above_that_mixture_meV_per_atom": 34}, "notes_on_the_results": {"notes": ["In its magnetic order, a distortion strains the crystal by up to 0.9%, which is averaged out in the structure that is given."]}, "run_times": {"relaxation_and_ground_state": ["The learned potential PET-MAD, first guess at the structure, which DFT may not use (10 atoms): 17 s on 4 vCPUs (Intel Xeon).", "r²SCAN single point, 5 runs (10 atoms): from 7 s (256 k-points, light settings) to 42 s (256 k-points, spin-polarised, light settings) on 4 vCPUs, summing to 87 s.", "r²SCAN single point, 14 runs (spin-polarised): from 11 s (20 atoms, 128 k-points, light settings) to 29 s (20 atoms, 312 k-points) on 16 vCPUs (AMD EPYC), summing to 3.9 min.", "r²SCAN relaxation, 5 runs (spin-polarised): from 16 s (10 atoms, 288 k-points, 4 steps) to 52 s (20 atoms, 312 k-points, 4 steps) on 16 vCPUs, summing to 2.3 min.", "r²SCAN single point with band energies (20 atoms, 312 k-points, bands at 158 k-points, spin-polarised): 74 s on 16 vCPUs (AMD EPYC).", "Together these used 2.1 vCPU-hours."]}}